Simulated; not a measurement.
{"formula": "Na2CdGe2Se6", "space_group": "Cc", "property": "the gap in a hybrid whose share of exact exchange follows the crystal's screening", "method": {"name": "a dielectric-dependent hybrid, starting from the crystal as relaxed in r²SCAN+rVV10", "program": "dft", "run_in": "DD-r²SCANH with spin–orbit coupling", "in_general": "DD-r²SCANH is r²SCAN with a share 1/ε∞ of exact exchange at every range. Elements beyond Ni bring spin–orbit coupling, except beside some lanthanides. Zero-point motion, narrowing wide gaps by up to 1 eV, is omitted. Allowing for both, over 39 solids (Riemelmoser et al., 2026, Nat. Commun. 17, 8323) its mean error was 0.1 eV for gaps under 4.5 eV and 0.4 above. HSE06 rivals it only below 2 eV. The DFT code gives the permittivity and the levels, and our own scripts find the band edges among them.", "caveats": ["This hybrid has no fitted number, but its authors chose r²SCAN as its base by agreement with measured band gaps, and this crystal may have been among those compared."]}, "structure": {"cell": {"a": 7.542, "b": 13.22, "c": 12.11, "beta": 98.49}, "sites": [["Na", "4a", 0, 0.0042, 0], ["Na", "4a", 0.1095, 0.3009, 0.633], ["Cd", "4a", 0.1692, 0.2515, 0.2906], ["Ge", "4a", 0.0483, 0.3599, 0.0106], ["Ge", "4a", 0.3589, 0.0228, 0.7623], ["Se", "4a", 0.0892, 0.0581, 0.2732], ["Se", "4a", 0.1279, 0.4333, 0.8438], ["Se", "4a", 0.3158, 0.3449, 0.1322], ["Se", "4a", 0.3433, 0.1884, 0.8182], ["Se", "4a", 0.3755, 0.2865, 0.4835], ["Se", "4a", 0.3898, 0.0034, 0.0697]], "relaxed_in": "r²SCAN+rVV10", "starting_structure": "a measured one from the Crystallography Open Database"}, "values": {"band_gap_by_DD-r²SCANH_in_eV": 2.92, "excess_of_the_least_direct_gap_over_the_band_gap_by_DD-r²SCANH_in_eV": 0, "electronic_permittivity_by_r²SCAN": 5.41}, "notes_on_the_results": {"notes": ["The DFT code calculated the crystal as relaxed in r²SCAN+rVV10, with no atom moved, in the dielectric-dependent hybrid DD-r²SCANH, which here is r²SCAN with 18.5% exact exchange at every range.", "That share is the inverse of the electronic permittivity, which by perturbation theory in r²SCAN is 5.41, the mean of the principal values 5.12, 5.51 and 5.60.", "Band gap in DD-r²SCANH, with spin–orbit coupling: 2.92 eV, direct, at Γ. Without the coupling the band gap is 2.98 eV. The change that the coupling makes was found on a coarser k-mesh."]}, "run_times": {"this_calculation": ["r²SCAN DFPT permittivity and Born charges with their ground state (22 atoms, 24 k-points, further k-points of its own for the field's response): 66 s on 16 vCPUs (AMD EPYC).", "r²SCAN-based global hybrid single point with band energies (22 atoms, 18 k-points, bands at 4 k-points): 3.6 min on 32 vCPUs (AMD EPYC).", "r²SCAN-based global hybrid single point with band energies (22 atoms, 12 k-points, bands at 4 k-points): 4.1 min on 16 vCPUs (AMD EPYC).", "r²SCAN+SOC single point with band energies (22 atoms, 12 k-points, with a search for the band edges over many further k-points): 1.8 min on 16 vCPUs (AMD EPYC).", "r²SCAN-based global hybrid+SOC single point with band energies (22 atoms, 12 k-points, bands at 2 k-points): 97 min on 8 vCPUs (AMD EPYC).", "Together these used 17 vCPU-hours."]}}